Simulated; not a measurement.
{"formula": "HgIn2Te4", "space_group": "I-4", "property": "relaxed structure and ground state", "method": {"name": "AM05", "program": "VASP 6.6.1", "in_general": "The crystal is relaxed with density functional theory in VASP, a plane-wave PAW code, using AM05, a GGA functional, with spin. DFT starts from a learned potential's guess (PET-MAD or PET-OMat) where that lies near the starting structure, and from the starting structure too where the guess goes far. A few collinear magnetic orders are tried wherever a moment survives, and the relaxation keeps the starting symmetry unless such an order lowers it. All this is at 0 K, for perfectly ordered crystals, without zero-point energy, spin–orbit coupling, a Hubbard U or long-range dispersion forces. VASP gives the energies, forces and stresses, and our own optimiser moves the atoms and the cell, with the stress corrected for the finite cutoff.", "caveats": ["Spin–orbit coupling, which is left out, may narrow or close this gap. In our tests on 257 tellurides, pooled over methods from PBE and r²SCAN to hybrids and G₀W₀, it took 0.2 eV off the gap in the median, and up to 0.6.", "Two orderings of Hg and In have been reported. This is the one in I-4, and the one in I-42m is calculated apart."]}, "structure": {"cell": {"a": 6.301, "c": 12.505}, "sites": [["Hg", "2a", 0, 0, 0], ["In", "2b", 0, 0, 0.5], ["In", "2c", 0, 0.5, 0.25], ["Te", "8g", 0.2237, 0.2728, 0.6378]], "relaxed_in": "AM05", "starting_structure": "a measured one from the Crystallography Open Database", "before_relaxation": {"space_group": "I-4", "cell": {"a": 6.186, "c": 12.37}, "sites": [["Hg", "2a", 0, 0, 0], ["In", "2b", 0, 0, 0.5], ["In", "2c", 0, 0.5, 0.25], ["Te", "8g", 0.23, 0.27, 0.635]]}}, "values": {"volume_Å3_per_atom": 35.47, "density_g_per_cm3": 6.29, "formation_energy_eV_per_atom": -0.282, "band_gap_eV": 0.56, "least_direct_gap_eV": 0.56, "magnetic_order": "none"}, "measured": ["Measured at an unlisted temperature: a = 6.186 Å and c = 12.370 Å (Hahn et al., Zeitschrift für anorganische und allgemeine Chemie 279, 241, 1955; COD 1537380). The relaxed volume is 4.9% larger. In the measured cell, the relaxed fractional coordinates put every atom within 0.06 Å of its measured place."], "notes_on_the_results": {"notes": ["Relaxed HgIn₂Te₄: space group I-4, 7 atoms in the primitive cell, 35.47 Å³ per atom, 6.29 g/cm³", "Neighbours: Hg has 4 Te at 2.84 Å [HgTe₄ tetrahedron, angles 105 to 112°]. In1 has 4 Te at 2.81 Å [InTe₄ tetrahedron, angles 104 to 112°]. In2 has 4 Te at 2.82 Å [InTe₄ tetrahedron, angles 104 to 120°]. Te has 2 In at 2.81 and 2.82 Å and 1 Hg at 2.84 Å.", "Formation energy: −0.282 eV per atom, from solid Hg (space group R-3m), tetragonal In (space group I4/mmm) and trigonal Te (space group P3_121).", "Magnetism: no moments survive from a start with parallel spins.", "Band gap (AM05): 0.56 eV, direct, at Γ. Spin–orbit coupling, which is left out, may narrow or close this gap. In our tests on 257 tellurides, pooled over methods from PBE and r²SCAN to hybrids and G₀W₀, it took 0.2 eV off the gap in the median, and up to 0.6."]}, "run_times": {"this_calculation": ["VASP, AM05 single point, 2 runs (7 atoms): 24 s (16 k-points, spin-polarised, light settings) and 41 s (128 k-points) on 16 vCPUs.", "The learned potential PET-OMat, finite-difference Hessian to precondition DFT's relaxation, 2 runs (7 atoms): 8 to 10 s each on 4 vCPUs (Intel Xeon).", "VASP, AM05 relaxation, 2 runs (7 atoms, 3 steps): 85 s (36 k-points) and 2.4 min (75 k-points) on 16 vCPUs (AMD EPYC).", "VASP, AM05 single point with band energies (7 atoms, 75 k-points, bands at 83 k-points): 92 s on 16 vCPUs (AMD EPYC).", "Together these used 1.7 vCPU-hours."]}}